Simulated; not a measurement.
{"title": "an adsorbed NbCl₂ taking Cl from the terrace, and leaving as NbCl₃, on Nb(110) with 6 Cl on the cell's terrace", "sort": "a metal adatom's uptake of a ligand, and its desorption", "process": "chemical etching, by neutral molecules or atoms in a vacuum, with no ions, light or solvent", "equation": "*NbCl₂ + *Cl → NbCl₃(g)", "notation": "A star marks an atom or group that is bound to the metal, and (g) one molecule in the gas. The adatom is written with every ligand that touches it, whether or not that also touches the terrace.", "surface": "Nb(110), with one Nb adatom as *NbCl₂, and 6 further Cl on the terrace in each cell (4.9 per nm²). A learned potential relaxed 240 arrangements, and DFT 3 of the lowest that have just those ligands on the adatom, a further Cl near it and a whole terrace. The lowest that kept those ligands and the terrace in DFT is used, and another form may be lower.", "series": [{"series": "A metal's adatom takes a ligand from the terrace and desorbs (the element that it takes: Cl; the atoms of that element that it already has: 2; its other ligands, which are O atoms: 0; the atoms of that element on the cell's terrace: 6)", "what_changes": "the metal and its face", "here": "Nb on Nb(110)"}, {"series": "A metal's adatom takes a ligand from the terrace and desorbs (the metal and its face: Nb on Nb(110); the element that it takes: Cl; its other ligands, which are O atoms: 0; the atoms of that element on the cell's terrace: 6)", "what_changes": "the atoms of that element that it already has", "here": 2}, {"series": "A metal's adatom takes a ligand from the terrace and desorbs (the metal and its face: Nb on Nb(110); the element that it takes: Cl; the atoms of that element that it already has: 2; the atoms of that element on the cell's terrace: 6)", "what_changes": "its other ligands, which are O atoms", "here": 0}, {"series": "A metal's adatom takes a ligand from the terrace and desorbs (the metal and its face: Nb on Nb(110); the element that it takes: Cl; the atoms of that element that it already has: 2; its other ligands, which are O atoms: 0)", "what_changes": "the atoms of that element on the cell's terrace", "here": 6}], "method": {"slab": "The slab was cut from the bulk crystal, with 4 atomic layers. The lowest 2 are held at the bulk's places. For this record DFT relaxed all but the 32 held atoms of the slab's 73 (Nb₆₅Cl₈), in a periodic cell of 11.41 by 11.41 Å at 109° (1.23 nm²) that is 22.5 Å high.", "dft": "Plane-wave PAW DFT, with a cutoff of 510 eV (around which the plane waves fade out), a 3×3 mesh of k-points centred on Γ, Gaussian smearing of 0.2 eV and a dipole correction. Each gas is one molecule in a box, at the same cutoff. Structures were converged on r²SCAN+rVV10's own forces, to 0.03 eV/Å unless a doubt says otherwise, by our optimiser, in which a learned potential only chooses the next point. Each energy is then a single point with a search for lower electronic states, magnetic ones included. The values in rev-vdW-DF2 and RPBE are such single points on r²SCAN+rVV10's structures, and not those methods' own minima or saddles. RPBE has no dispersion term, so can put a state that dispersion binds, as it does a large adsorbed molecule, far too high.", "search": "Paths were searched with the potential PET-MAD (PET-MAD-S 1.6, learned from r²SCAN without spin), with D3(BJ) added. From 6 choices of reacting atoms it relaxed 377 poses with the bonds half made, tried to climb from 4 of them to saddles, and drove the bonds from 40 other starts, and found 44 paths, repeats included. The choices were of these sorts: with Cl pulled along the terrace; with Cl pulled off the terrace. 5 of the lowest paths were then tried in DFT. Each saddle has a negative curvature in DFT, and was followed down on both sides. A lower path, or another reaction altogether, may exist. Beside those counts, a second search from 43 new starts, with another learned potential, offered DFT two further paths. DFT's choice at that stage came from it. Lastly, a learned potential tried 126 hops, turns and uptakes, in search of a lower route, with any minima that the terrace's symmetry or an exchange of like atoms relates taken as one. DFT sized 1 route, by a few steps of relaxation at new minima, and across the proposed modes of new saddles. The record gives the best that DFT then followed, with each saddle converged and followed down on both sides. Not every saddle's vibrations were calculated, and at those without, only a few directions were tested for a second negative curvature.", "zero_point_terms": "They are harmonic, from the vibrations of 8 atoms at and around the reacting bonds, with all the others held.", "warnings": "The optimiser's points go through the program's interface for dynamics, which can warn of a trajectory's energy whenever the search jumps to an unrelated structure. A real change of electronic state at a given structure shows against its single point, and is then listed as a doubt."}, "known_errors": ["This sort of step hasn't been checked against measurements. In a related check of 14 measured bonds of H, O, Cl and I atoms to metals, r²SCAN+rVV10 overbound by a mean 12% (28% in the four with a halogen), where RPBE erred by 5%.", "In 25 such steps whose site and path were searched again, from other seeds and harder, the barrier moved by a mean 0.09 eV (16%). It fell by 0.1 to 0.2 eV in four, and rose by 0.1 to 0.5 eV in six. ", "Energies are electronic ones, extrapolated to no smearing, with no zero-point, thermal or entropy terms and no spin–orbit coupling. They hold for this slab and coverage, and the slab's size wasn't varied for this case.", "The adatom stands for one that a step edge, an ion or earlier etching has supplied, and the cost of making it isn't included. Real metals often etch through a thicker reacted layer, or as dimers and trimers, which weren't calculated."], "doubts": ["The leaving molecule has an open shell, for which semilocal DFT without spin–orbit coupling is less sure. That bears only on the energies to the gas."], "reacting_bonds": {"mechanism_searched": "The adatom binds one more Cl, which may also stay bound to the terrace. The path ends at the adsorbed NbCl₃, if that has a minimum, and the desorption is then given only as an energy.", "bonds_to_form": ["Nb65–Cl70"], "bonds_free_to_break_or_stay": ["Nb50–Cl70", "Nb51–Cl70", "Nb55–Cl70"]}, "outcome": "Two saddles were found on the path. The step's largest rise is from the surface before the step to the products apart. The path's end is barely a minimum, and would hardly last. The barrier's saddle is that of the approach across the terrace, with the new bond's atoms still 4.2 Å apart. The new bond forms over another saddle than the barrier's, which r²SCAN+rVV10 puts at +0.23 eV from the surface before the step. At the path's end the new ligand is on 3 terrace atoms.", "values": [{"quantity": "barrier", "definition": "The energy of saddle 1 less that of the surface before the step. It's the path's largest rise from a minimum to a later saddle. Each method takes its own largest such value, among the sound states that it calculated, so in rev-vdW-DF2 and RPBE it's from the surface before the step to saddle 2.", "eV": {"r²SCAN+rVV10": 0.27, "rev-vdW-DF2": 0.27, "RPBE": 0.29}, "agreement": "The slab's 2 methods with dispersion span 0.00 eV, or 0% of r²SCAN+rVV10's value.", "zero_point_term_to_add_eV": {"r²SCAN+rVV10": -0.01}}, {"quantity": "reverse barrier", "definition": "The energy of saddle 2 less that of the path's end. It's the largest such rise on the way back from the path's end, from a minimum that has the new bond, and before any clearly lower one that lacks it.", "eV": {"r²SCAN+rVV10": 0.02, "rev-vdW-DF2": 0.02, "RPBE": 0.0}, "agreement": "The slab's 2 methods with dispersion span 0.00 eV."}, {"quantity": "largest rise", "definition": "Each method's own largest rise from one state to a later one, between the reactants and the products, among the states that it calculated. In r²SCAN+rVV10 it's from the surface before the step to the products apart.", "eV": {"r²SCAN+rVV10": 5.29, "rev-vdW-DF2": 4.96, "RPBE": 2.85}, "agreement": "The slab's 2 methods with dispersion span 0.33 eV, or 6% of r²SCAN+rVV10's value.", "zero_point_term_to_add_eV": {"r²SCAN+rVV10": -0.05}}, {"quantity": "reaction energy", "definition": "The energy of the products apart less that of the surface before the step. It's negative where the step releases energy. The surface after is the lowest of 3 relaxed forms.", "eV": {"r²SCAN+rVV10": 5.29, "rev-vdW-DF2": 4.96, "RPBE": 2.85}, "agreement": "The slab's 2 methods with dispersion agree on the sign, and span 0.33 eV, or 6% of r²SCAN+rVV10's value. RPBE, without dispersion, has the same sign as r²SCAN+rVV10.", "zero_point_term_to_add_eV": {"r²SCAN+rVV10": -0.05}}, {"quantity": "reaction energy before anything leaves", "definition": "The energy of the path's end less that of the surface before the step. The path's end may not be the adsorbed product's lowest form.", "eV": {"r²SCAN+rVV10": 0.21, "rev-vdW-DF2": 0.25, "RPBE": 0.29}, "agreement": "The slab's 2 methods with dispersion agree on the sign, and span 0.04 eV, or 19% of r²SCAN+rVV10's value. RPBE, without dispersion, has the same sign as r²SCAN+rVV10.", "zero_point_term_to_add_eV": {"r²SCAN+rVV10": 0.0}}, {"quantity": "desorption energy of what leaves", "definition": "The energy of the products apart less that of the path's end. It includes the surface's relaxation afterwards, and no barrier to it was searched for. The path's end may not be the adsorbed product's lowest form.", "eV": {"r²SCAN+rVV10": 5.07, "rev-vdW-DF2": 4.71, "RPBE": 2.56}, "agreement": "The slab's 2 methods with dispersion agree on the sign, and span 0.36 eV, or 7% of r²SCAN+rVV10's value. RPBE, without dispersion, has the same sign as r²SCAN+rVV10.", "zero_point_term_to_add_eV": {"r²SCAN+rVV10": -0.05}}, {"quantity": "reaction energy to the lowest adsorbed product found", "definition": "The energy of the lowest adsorbed product of a separate search, to which no path is given, less that of the surface before the step. In it the adatom is on 3 terrace atoms, and has Cl at 2.61 Å (on 3 terrace atoms), Cl at 2.68 Å (on 3 terrace atoms) and Cl at 2.68 Å (on 3 terrace atoms).", "eV": {"r²SCAN+rVV10": 0.12, "rev-vdW-DF2": 0.12, "RPBE": 0.15}, "agreement": "The slab's 2 methods with dispersion agree on the sign, and span 0.00 eV, or 0% of r²SCAN+rVV10's value. RPBE, without dispersion, has the same sign as r²SCAN+rVV10."}, {"quantity": "desorption energy from the lowest adsorbed product found", "definition": "The energy of the products apart less that of this adsorbed product. No barrier to it was searched for.", "eV": {"r²SCAN+rVV10": 5.17, "rev-vdW-DF2": 4.84, "RPBE": 2.7}, "agreement": "The slab's 2 methods with dispersion agree on the sign, and span 0.33 eV, or 6% of r²SCAN+rVV10's value. RPBE, without dispersion, has the same sign as r²SCAN+rVV10."}], "rate_constants": {"about": "log₁₀ of rates in s⁻¹ over one saddle at one site, by harmonic transition-state theory. Each takes its method's energies, and r²SCAN+rVV10's quantum vibrations of the atoms that the zero-point terms cover, with those under 50 cm⁻¹ raised to that. The spread is that of the methods with dispersion. It isn't the whole error, since tunnelling, other paths, anharmonic motion and the other atoms' entropy are left out. None is given where a barrier is too low for the theory, or from a molecule that the method binds by under 3kT. They haven't been checked against measurements, and aren't rates of growth or etching.", "tables": [{"of": "From the surface before the step over saddle 1. The products lie above this saddle, so the whole step can be far slower. In rev-vdW-DF2 and RPBE another of the path's rises is larger, so there the step can be slower than this.", "rates": [{"celsius": 25, "log10_per_second": {"r²SCAN+rVV10": 7.9, "rev-vdW-DF2": 8.7, "RPBE": 9.8}, "spread_in_decades": 0.8}, {"celsius": 250, "log10_per_second": {"r²SCAN+rVV10": 9.8, "rev-vdW-DF2": 10.3, "RPBE": 10.9}, "spread_in_decades": 0.5}, {"celsius": 600, "log10_per_second": {"r²SCAN+rVV10": 10.9, "rev-vdW-DF2": 11.2, "RPBE": 11.5}, "spread_in_decades": 0.3}]}]}, "notes": ["In the surface after the step the other adsorbed Cl atoms are in the lowest arrangement that was relaxed for this record, so the energies to the gas include their rearranging."], "states": {"about": "All of these are r²SCAN+rVV10's, unless a key names another method. An atom's number is its place in the cell, and a bonded neighbour is any atom within about 1.3 times the sum of the covalent radii, which at a saddle can be a mere contact. Energies count from the surface before the step, with any arriving gas far away. An imaginary wavenumber is from DFT's curvature along a direction that the optimiser's model gave, so its size is a lower limit. Atoms' moments are Hirshfeld's. Where a molecule has no bound empty level, its LUMO is a state of its box. A d band's centre is taken from 10 eV below the Fermi level to 5 eV above. The dipole is the whole cell's, and is positive where its positive end is on top.", "in_order": [{"state": "the surface before the step", "is": "a minimum", "energy_eV": 0.0, "lengths_Å": {"Nb65–Cl70": 5.28, "Nb50–Cl70": 4.21, "Nb51–Cl70": 2.54, "Nb55–Cl70": 2.7}, "bonded_neighbours_Å": {"Nb50": "Cl67 2.62, 11 Nb at 2.72 to 3.35", "Nb51": "Cl70 2.54, 10 Nb at 2.78 to 3.32", "Nb55": "Cl71 2.60, Cl70 2.70, 10 Nb at 2.82 to 3.36", "Nb65": "Nb49 2.47, Nb54 2.72, Nb50 2.72, Nb53 3.30, Cl66 2.57, Cl67 2.63", "Cl70": "Nb51 2.54, Nb56 2.59, Nb55 2.70"}, "bader_charges_e": {"Nb50": 0.2, "Nb51": 0.15, "Nb55": 0.34, "Nb65": 0.39, "Cl70": -0.7}, "work_function_eV": 3.94, "d_band_centres_from_the_fermi_level_eV": {"Nb50": 0.6, "Nb51": 0.49, "Nb55": 0.56, "Nb65": 0.49}, "dipole_e_Å": 0.53}, {"state": "the path's start", "is": "a minimum", "energy_eV": 0.0, "lengths_Å": {"Nb65–Cl70": 5.28, "Nb50–Cl70": 4.21, "Nb51–Cl70": 2.54, "Nb55–Cl70": 2.7}}, {"state": "saddle 1", "is": "a saddle", "energy_eV": 0.27, "lengths_Å": {"Nb65–Cl70": 4.22, "Nb50–Cl70": 3.51, "Nb51–Cl70": 2.5, "Nb55–Cl70": 2.57}, "angles_deg": {"Nb50–Cl70–Nb65": 40, "Nb51–Cl70–Nb65": 94, "Nb55–Cl70–Nb65": 76}, "imaginary_wavenumber_per_cm": 60, "bonded_neighbours_Å": {"Nb50": "Cl67 2.63, 11 Nb at 2.72 to 3.34", "Nb51": "Cl70 2.50, 10 Nb at 2.74 to 3.41", "Nb55": "Cl70 2.57, Cl71 2.59, 10 Nb at 2.81 to 3.39", "Nb65": "Nb49 2.45, Nb50 2.72, Nb54 2.72, Nb53 3.32, Cl66 2.57, Cl67 2.62", "Cl70": "Nb51 2.50, Nb55 2.57"}, "bader_charges_e": {"Nb50": 0.26, "Nb51": 0.28, "Nb55": 0.38, "Nb65": 0.41, "Cl70": -0.69}, "work_function_eV": 4.0, "dipole_e_Å": 0.49, "other_bonds_since_the_reactants": "Nb56–Cl70 parted"}, {"state": "intermediate 1", "is": "a minimum", "energy_eV": 0.04, "lengths_Å": {"Nb65–Cl70": 3.47, "Nb50–Cl70": 2.65, "Nb51–Cl70": 2.55, "Nb55–Cl70": 2.57}, "bonded_neighbours_Å": {"Nb50": "Cl67 2.63, Cl70 2.65, 11 Nb at 2.69 to 3.43", "Nb51": "Cl70 2.55, Cl72 3.06, 10 Nb at 2.71 to 3.44", "Nb55": "Cl71 2.55, Cl70 2.57, 10 Nb at 2.78 to 3.35", "Nb65": "Nb49 2.44, Nb50 2.69, Nb54 2.77, Nb53 3.30, Cl66 2.57, Cl67 2.68", "Cl70": "Nb51 2.55, Nb55 2.57, Nb50 2.65"}, "bader_charges_e": {"Nb50": 0.38, "Nb51": 0.25, "Nb55": 0.33, "Nb65": 0.43, "Cl70": -0.72}, "work_function_eV": 3.89, "dipole_e_Å": 0.57, "other_bonds_since_the_reactants": "Nb56–Cl70 parted"}, {"state": "saddle 2", "is": "a saddle", "energy_eV": 0.23, "lengths_Å": {"Nb65–Cl70": 2.8, "Nb50–Cl70": 2.58, "Nb51–Cl70": 3.04, "Nb55–Cl70": 2.57}, "angles_deg": {"Nb50–Cl70–Nb65": 61, "Nb51–Cl70–Nb65": 121, "Nb55–Cl70–Nb65": 117}, "imaginary_wavenumber_per_cm": 79, "bonded_neighbours_Å": {"Nb50": "Cl70 2.58, Cl67 2.66, 11 Nb at 2.73 to 3.39", "Nb51": "10 Nb at 2.75 to 3.43, Cl72 3.03, Cl70 3.04", "Nb55": "Cl70 2.57, Cl71 2.57, 10 Nb at 2.74 to 3.38", "Nb65": "Nb49 2.46, Nb50 2.73, Nb54 2.75, Nb53 3.31, Cl66 2.59, Cl67 2.68, Cl70 2.80", "Cl70": "Nb55 2.57, Nb50 2.58, Nb65 2.80, Nb54 3.03, Nb51 3.04"}, "bader_charges_e": {"Nb50": 0.33, "Nb51": 0.12, "Nb55": 0.27, "Nb65": 0.53, "Cl70": -0.72}, "work_function_eV": 3.85, "dipole_e_Å": 0.59, "other_bonds_since_the_reactants": "Nb54–Cl70 formed, and Nb56–Cl70 parted"}, {"state": "the path's end", "is": "a minimum", "energy_eV": 0.21, "lengths_Å": {"Nb65–Cl70": 2.62, "Nb50–Cl70": 2.59, "Nb51–Cl70": 3.4, "Nb55–Cl70": 2.61}, "bonded_neighbours_Å": {"Nb50": "Cl70 2.59, Cl67 2.65, 11 Nb at 2.80 to 3.40", "Nb51": "10 Nb at 2.74 to 3.41, Cl72 3.06", "Nb55": "Cl71 2.58, Cl70 2.61, 10 Nb at 2.74 to 3.33", "Nb65": "Nb49 2.45, Nb54 2.76, Nb50 2.80, Nb53 3.28, Cl66 2.60, Cl70 2.62, Cl67 2.70", "Cl70": "Nb50 2.59, Nb55 2.61, Nb65 2.62, Nb54 2.75"}, "bader_charges_e": {"Nb50": 0.33, "Nb51": 0.06, "Nb55": 0.27, "Nb65": 0.56, "Cl70": -0.72}, "work_function_eV": 3.84, "dipole_e_Å": 0.6, "other_bonds_since_the_reactants": "Nb54–Cl70 formed, and Nb56–Cl70 parted"}, {"state": "the surface after the step", "is": "a minimum", "bonded_neighbours_Å": {"Nb50": "Cl71 2.53, 10 Nb at 2.74 to 3.47", "Nb51": "Cl73 2.56, Cl71 2.77, 10 Nb at 2.86 to 3.34", "Nb55": "Cl71 2.53, 10 Nb at 2.74 to 3.47"}, "bader_charges_e": {"Nb50": 0.11, "Nb51": 0.33, "Nb55": 0.1}, "work_function_eV": 4.32, "dipole_e_Å": 0.26}, {"state": "the leaving gas", "is": "a molecule of NbCl₃", "lengths_Å": {"Nb65–Cl70": 2.29}, "bonded_neighbours_Å": {"Nb65": "Cl66 2.27, Cl70 2.29, Cl67 2.29", "Cl70": "Nb65 2.29"}, "bader_charges_e": {"Nb65": 1.71, "Cl70": -0.57}, "moments_muB": {"molecule": 2.0, "Nb65": 1.85}, "homo_lumo_gap_eV": {"r²SCAN+rVV10": 0.95}}]}, "structures": {"about": "Positions in Å of the reacting groups and the atoms that hold them, with the vacuum along +z. The minima and saddles are r²SCAN+rVV10's. The slab is periodic in its plane, so two bonded atoms may be printed a cell apart.", "the path's start": "Nb49 3.79 5.32 12.70; Nb50 2.79 8.13 12.88; Nb51 1.82 10.75 12.91; Nb53 6.66 5.31 13.00; Nb54 5.60 8.08 12.84; Nb55 4.70 10.74 13.05; Nb56 3.75 13.44 12.95; Nb58 8.53 8.01 13.06; Nb61 0.93 5.39 13.11; Nb62 -0.05 8.06 13.05; Nb65 4.20 6.69 14.71; Cl66 6.73 7.06 14.96; Cl67 1.63 7.14 15.01; Cl70 3.02 11.84 14.85", "saddle 1": "Nb49 3.78 5.34 12.69; Nb50 2.77 8.13 12.85; Nb51 1.81 10.84 13.02; Nb53 6.65 5.30 13.00; Nb54 5.58 8.09 12.83; Nb55 4.69 10.74 13.11; Nb56 3.74 13.38 12.91; Nb58 8.52 8.00 13.05; Nb61 0.94 5.39 13.11; Nb62 -0.08 8.05 13.03; Nb65 4.17 6.70 14.69; Cl66 6.71 7.05 14.94; Cl67 1.61 7.17 15.01; Cl70 3.12 10.76 15.15", "saddle 2": "Nb49 3.78 5.36 12.70; Nb50 2.73 8.12 12.94; Nb51 1.87 10.86 13.00; Nb53 6.64 5.33 13.02; Nb54 5.59 8.09 12.89; Nb55 4.73 10.83 13.00; Nb56 3.76 13.39 12.90; Nb58 8.51 8.01 13.04; Nb61 0.95 5.38 13.10; Nb62 -0.08 8.04 13.05; Nb65 4.15 6.66 14.76; Cl66 6.71 7.03 15.00; Cl67 1.52 7.03 15.03; Cl70 3.76 9.42 14.90", "the path's end": "Nb49 3.79 5.36 12.68; Nb50 2.74 8.14 12.96; Nb51 1.85 10.87 12.96; Nb53 6.65 5.31 13.01; Nb54 5.60 8.07 12.93; Nb55 4.71 10.83 12.99; Nb56 3.76 13.39 12.91; Nb58 8.51 8.01 13.06; Nb61 0.95 5.39 13.10; Nb62 -0.06 8.04 13.06; Nb65 4.19 6.57 14.77; Cl66 6.75 6.97 15.01; Cl67 1.55 7.03 15.04; Cl70 4.07 9.19 14.92"}, "run_times": ["search for an adatom's site with the learned potential PET-MAD and D3(BJ), 2 runs (73 atoms): 471 to 535 s each on 16 vCPUs (AMD EPYC).", "r²SCAN+rVV10 relaxation, with the learned potential PET-MAD choosing the steps, 13 runs (69 to 73 atoms): 115 to 617 s each on 16 vCPUs (AMD EPYC, AMD EPYC 9755, Intel Xeon).", "r²SCAN+rVV10 single point, with a search for lower electronic states, 26 runs (69 to 73 atoms): 676 to 3,073 s each on 16 vCPUs (AMD EPYC, AMD EPYC 9755, Intel Xeon).", "r²SCAN+rVV10 relaxations of a molecule in the DFT code, from several shapes and spins (4 atoms): 752 s on 8 vCPUs (AMD EPYC).", "starts for a second search with the learned potential PET-MAD and D3(BJ), 3 runs (73 atoms): 214 to 313 s each on 8 vCPUs (AMD EPYC, Intel Xeon).", "searches for saddles and their ends with a learned potential, and not DFT, 8 runs (73 atoms): 18 to 53 s each on one shared H100.", "single points on a second search's paths with the learned potential PET-MAD and D3(BJ), 3 runs (73 atoms): 68 to 94 s each on 4 vCPUs (AMD EPYC, Intel Xeon).", "search for the step's paths with the learned potential PET-MAD and D3(BJ), 3 runs (73 atoms): 299 to 1,334 s each on 16 vCPUs (AMD EPYC).", "r²SCAN+rVV10 search for saddles and their ends in the DFT code, with the learned potential PET-MAD choosing the steps, 3 runs (73 atoms): 2,389 to 5,405 s each on 16 vCPUs (AMD EPYC, AMD EPYC 9755).", "relaxations with the learned potential PET-MAD and D3(BJ) (69 atoms): 337 s on 8 vCPUs (AMD EPYC).", "r²SCAN+rVV10 relaxation of a molecule in the DFT code, with the learned potential PET-MAD choosing the steps, 3 runs (4 atoms): 153 to 374 s each on 8 vCPUs (AMD EPYC 9755, Intel Xeon).", "r²SCAN+rVV10 single point of a molecule in the DFT code, with a search for lower electronic states, 3 runs (4 atoms): 72 to 111 s each on 8 vCPUs (AMD EPYC, AMD EPYC 9755, Intel Xeon).", "rev-vdW-DF2 single point of a molecule in the DFT code, with a search for lower electronic states, 2 runs (4 atoms): 53 to 59 s each on 8 vCPUs (AMD EPYC).", "RPBE single point of a molecule in the DFT code, with a search for lower electronic states, 2 runs (4 atoms): 33 to 35 s each on 8 vCPUs (AMD EPYC).", "rev-vdW-DF2 single point, with a search for lower electronic states, 3 runs (73 atoms): 272 to 1,142 s each on 16 vCPUs (AMD EPYC, AMD EPYC 9755, Intel Xeon).", "RPBE single point, with a search for lower electronic states, 3 runs (73 atoms): 291 to 568 s each on 16 vCPUs (AMD EPYC, AMD EPYC 9755, Intel Xeon).", "rev-vdW-DF2 single points on 4 structures in the DFT code, with a search for lower electronic states, 3 runs (73 atoms): 1,187 to 2,910 s each on 16 vCPUs (AMD EPYC, AMD EPYC 9755).", "RPBE single points on 4 structures in the DFT code, with a search for lower electronic states, 3 runs (73 atoms): 975 to 8,036 s each on 16 vCPUs (AMD EPYC, AMD EPYC 9755, Intel Xeon).", "r²SCAN+rVV10 force constants by finite differences in the DFT code, 12 runs (69 to 73 atoms): 541 to 4,911 s each on 16 vCPUs (AMD EPYC, AMD EPYC 9755, Intel Xeon).", "r²SCAN+rVV10 force constants by finite differences in the DFT code, 2 runs (4 atoms): 175 to 256 s each on 8 vCPUs (AMD EPYC).", "relaxations with a learned potential, and not DFT (73 atoms): 1 s on one shared H100.", "r²SCAN+rVV10 rough relaxation of a proposed saddle across its mode in the DFT code, with the learned potential PET-MAD choosing the steps, 2 runs (73 atoms): 77 to 156 s each on 16 vCPUs (AMD EPYC, Intel Xeon).", "r²SCAN+rVV10 rough relaxation of a proposed minimum in the DFT code, with the learned potential PET-MAD choosing the steps (73 atoms): 194 s on 16 vCPUs (Intel Xeon)."]}